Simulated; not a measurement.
{"series": "Selective deposition: a molecule's loss from a layer of aniline on amorphous HfO₂ with 6.7 OH per nm², by each co-reactant", "what_changes": "the co-reactant", "about": "These values are gathered from the members' own records, and the series may have further members that aren't given here. A pair of members is compared in the methods that have both. The methods disagree on it if two put it in opposite orders, each by more than any stated margin, and it's otherwise too close to tell if one is within that margin. Signs are counted likewise. A percentage is null where the mean size is within the margin. Agreement between methods doesn't show that they're right.", "quantities": [{"quantity": "the energy of the fastest reaction's top, from the reactants, in eV", "methods_and_checks": ["Each member is the first loss from one small, full layer, of a molecule from its better-held half (or of the nearest pairs, for a disulfide). A molecule's going back as it came is left out of the losses by heat. Which sorts were searched depends on what lies near those molecules, such as a proton of the face's, so a difference between members may be their packings' doing. A lower path, or another reaction altogether, may exist. Plane-wave PAW DFT on slabs in the DFT code. Learned potentials proposed the structures, r²SCAN+rVV10 converged them, and any other method is a single point on those. Energies have no zero-point terms. The fastest of the searched reactions is taken for each member, by transition-state theory at 250 °C and 10 Pa, so its sort can change along the series. No rate can exceed the gas's collisions with a site. A star marks what is bound to the surface, and an amorphous face is one small patch, whose sites may not be typical. A product can fall back until its by-product leaves, or until a further step uses it up, which is assumed to take a second. An H atom that splits off an arriving molecule on a metal is assumed not to return. This method's transition states missed our check against measurements: r²SCAN+rVV10 put 18 of 19, mostly of small molecules on silicon and metals, lower against the gas than experiments do, and was off by 0.38 eV on average (76% of their mean size, or 3.7 decades in a rate at 250 °C), and rev-vdW-DF2 by 0.30 eV (59%). A second check judged r²SCAN+rVV10's mean errors by pass marks that we fixed beforehand. Its measurements are mostly of small molecules, and its desorptions mostly of weakly bound ones, near 200 K. The 55 free-energy barriers to desorption from metals were 22% off, mostly too high, which passes, but is no better than guessing one value for all (rev-vdW-DF2 was 30% off, mostly too low, and misses). Without Au and Ag r²SCAN+rVV10's error is 32%, which would miss. The 31 on bare oxides and graphite were 18% off, which passes (rev-vdW-DF2 was 29% off, and misses). The 20 prefactors of desorption were 1.5 decades off, mostly too high, which only just passes, but is no better than guessing one value for all. The 16 free-energy barriers to a first reaction on metals were 26% off, mostly too low, which misses (rev-vdW-DF2 was 26% off, mostly too low, and misses). The 14 free-energy barriers to a layer's decomposition on metals were 51% off, mostly too high, which misses, and is no better than guessing one value for all (rev-vdW-DF2 was 50% off, and misses). The worst was four times too high, in a perfect layer that left its fragments no free site, and 3 more layers gave no value. The 10 chances that a precursor reacts at a collision were 4.2 decades off, too high in 8, which misses, and is no better than guessing one value for all (rev-vdW-DF2 was 4.0 decades off, too high in 8, and misses). About half of those references are our estimates from the dose that saturates a face, whereas the calculation is for its best site. The 12 chances that H₂ or CH₄ reacts at a collision with a metal were 1.6 decades off, too high in 12, which passes (rev-vdW-DF2 was 1.0 decades off, too high in 10, and passes). The 43 full layers' densities were 27% off, which misses. On metals the outcome was right for 42 of 43 molecules that react on heating, and 18 of 27 that leave whole, which misses. Another 5 of its slowest cases hadn't ended. No rate was checked for a precursor of Mo, Ru or Hf, on a native oxide, or for any precursor on a layer. These are calculated steps on ideal slabs, and no forecast of whether or where a film grows, even where the methods agree. A rule that we built on such steps called 22 of 50 published cases of selective deposition rightly (44%), where always saying “no selectivity” gets 25."], "members": [{"member": "H₂ [hydrogen]", "note": "C₆H₆N* + H₂ → aniline + H*. In r²SCAN+rVV10 its products lie 0.58 eV above that top, which can matter more to its rate. The layer is crowded, in that its weakest molecule gains 0.5 eV less than a lone one in r²SCAN+rVV10. Any one molecule's loss can relieve that, so a fast loss may only thin the layer.", "r²SCAN+rVV10": 0.98, "rev-vdW-DF2": 1.0, "optB88-vdW": 1.02, "HSE06-D3(BJ)": 0.96, "ωB97M-V": 1.02}, {"member": "H₂O [water]", "note": "C₆H₆N* + H₂O → aniline + OH*. A stretch of its way has no located saddle, and a higher one may lie there. One of its bonds parts where no saddle was located, so its saddle is that of another stage. The layer is crowded, in that its weakest molecule gains 0.5 eV less than a lone one in r²SCAN+rVV10. Any one molecule's loss can relieve that, so a fast loss may only thin the layer. ", "r²SCAN+rVV10": -0.38, "rev-vdW-DF2": -0.27, "optB88-vdW": -0.34, "HSE06-D3(BJ)": -0.22, "ωB97M-V": -0.27}], "agreement": {"margin": 0.03, "all methods": {"on_each_member's_sign": {"agree": 2, "disagree": 0}, "on_each_pair's_order": {"agree": 1, "disagree": 0}}, "rev-vdW-DF2 against r²SCAN+rVV10": {"on_each_member's_sign": {"agree": 2, "disagree": 0}, "on_each_pair's_order": {"agree": 1, "disagree": 0}, "mean_difference": 0.065, "mean_absolute_difference_as_percent_of_the_mean_size": 9.6, "mean_absolute_difference_in_changes_between_members_as_percent_of_their_mean_size": 6.6}, "optB88-vdW against r²SCAN+rVV10": {"on_each_member's_sign": {"agree": 2, "disagree": 0}, "on_each_pair's_order": {"agree": 1, "disagree": 0}, "mean_difference": 0.04, "mean_absolute_difference_as_percent_of_the_mean_size": 5.9, "mean_absolute_difference_in_changes_between_members_as_percent_of_their_mean_size": 0.0}, "HSE06-D3(BJ) against r²SCAN+rVV10": {"on_each_member's_sign": {"agree": 2, "disagree": 0}, "on_each_pair's_order": {"agree": 1, "disagree": 0}, "mean_difference": 0.07, "mean_absolute_difference_as_percent_of_the_mean_size": 13.2, "mean_absolute_difference_in_changes_between_members_as_percent_of_their_mean_size": 13.2}, "ωB97M-V against r²SCAN+rVV10": {"on_each_member's_sign": {"agree": 2, "disagree": 0}, "on_each_pair's_order": {"agree": 1, "disagree": 0}, "mean_difference": 0.075, "mean_absolute_difference_as_percent_of_the_mean_size": 11.0, "mean_absolute_difference_in_changes_between_members_as_percent_of_their_mean_size": 5.1}}}, {"quantity": "the fastest reaction's barrier from the bound molecule, in eV", "methods_and_checks": ["Each member is the first loss from one small, full layer, of a molecule from its better-held half (or of the nearest pairs, for a disulfide). A molecule's going back as it came is left out of the losses by heat. Which sorts were searched depends on what lies near those molecules, such as a proton of the face's, so a difference between members may be their packings' doing. A lower path, or another reaction altogether, may exist. Plane-wave PAW DFT on slabs in the DFT code. Learned potentials proposed the structures, r²SCAN+rVV10 converged them, and any other method is a single point on those. Energies have no zero-point terms. The fastest of the searched reactions is taken for each member, by transition-state theory at 250 °C and 10 Pa, so its sort can change along the series. No rate can exceed the gas's collisions with a site. A star marks what is bound to the surface, and an amorphous face is one small patch, whose sites may not be typical. A product can fall back until its by-product leaves, or until a further step uses it up, which is assumed to take a second. An H atom that splits off an arriving molecule on a metal is assumed not to return. This method's transition states missed our check against measurements: r²SCAN+rVV10 put 18 of 19, mostly of small molecules on silicon and metals, lower against the gas than experiments do, and was off by 0.38 eV on average (76% of their mean size, or 3.7 decades in a rate at 250 °C), and rev-vdW-DF2 by 0.30 eV (59%). A second check judged r²SCAN+rVV10's mean errors by pass marks that we fixed beforehand. Its measurements are mostly of small molecules, and its desorptions mostly of weakly bound ones, near 200 K. The 55 free-energy barriers to desorption from metals were 22% off, mostly too high, which passes, but is no better than guessing one value for all (rev-vdW-DF2 was 30% off, mostly too low, and misses). Without Au and Ag r²SCAN+rVV10's error is 32%, which would miss. The 31 on bare oxides and graphite were 18% off, which passes (rev-vdW-DF2 was 29% off, and misses). The 20 prefactors of desorption were 1.5 decades off, mostly too high, which only just passes, but is no better than guessing one value for all. The 16 free-energy barriers to a first reaction on metals were 26% off, mostly too low, which misses (rev-vdW-DF2 was 26% off, mostly too low, and misses). The 14 free-energy barriers to a layer's decomposition on metals were 51% off, mostly too high, which misses, and is no better than guessing one value for all (rev-vdW-DF2 was 50% off, and misses). The worst was four times too high, in a perfect layer that left its fragments no free site, and 3 more layers gave no value. The 10 chances that a precursor reacts at a collision were 4.2 decades off, too high in 8, which misses, and is no better than guessing one value for all (rev-vdW-DF2 was 4.0 decades off, too high in 8, and misses). About half of those references are our estimates from the dose that saturates a face, whereas the calculation is for its best site. The 12 chances that H₂ or CH₄ reacts at a collision with a metal were 1.6 decades off, too high in 12, which passes (rev-vdW-DF2 was 1.0 decades off, too high in 10, and passes). The 43 full layers' densities were 27% off, which misses. On metals the outcome was right for 42 of 43 molecules that react on heating, and 18 of 27 that leave whole, which misses. Another 5 of its slowest cases hadn't ended. No rate was checked for a precursor of Mo, Ru or Hf, on a native oxide, or for any precursor on a layer. These are calculated steps on ideal slabs, and no forecast of whether or where a film grows, even where the methods agree. A rule that we built on such steps called 22 of 50 published cases of selective deposition rightly (44%), where always saying “no selectivity” gets 25."], "members": [{"member": "H₂ [hydrogen]", "note": "C₆H₆N* + H₂ → aniline + H*. In r²SCAN+rVV10 its products lie 0.58 eV above that top, which can matter more to its rate. The layer is crowded, in that its weakest molecule gains 0.5 eV less than a lone one in r²SCAN+rVV10. Any one molecule's loss can relieve that, so a fast loss may only thin the layer.", "r²SCAN+rVV10": 1.05, "rev-vdW-DF2": 1.01, "optB88-vdW": 1.08, "HSE06-D3(BJ)": 1.03, "ωB97M-V": 1.14}, {"member": "H₂O [water]", "note": "C₆H₆N* + H₂O → aniline + OH*. A stretch of its way has no located saddle, and a higher one may lie there. One of its bonds parts where no saddle was located, so its saddle is that of another stage. The layer is crowded, in that its weakest molecule gains 0.5 eV less than a lone one in r²SCAN+rVV10. Any one molecule's loss can relieve that, so a fast loss may only thin the layer. ", "r²SCAN+rVV10": 0.67, "rev-vdW-DF2": 0.61, "optB88-vdW": 0.61, "HSE06-D3(BJ)": 0.7, "ωB97M-V": 0.73}], "agreement": {"margin": 0.03, "all methods": {"on_each_member's_sign": {"agree": 2, "disagree": 0}, "on_each_pair's_order": {"agree": 1, "disagree": 0}}, "rev-vdW-DF2 against r²SCAN+rVV10": {"on_each_member's_sign": {"agree": 2, "disagree": 0}, "on_each_pair's_order": {"agree": 1, "disagree": 0}, "mean_difference": -0.05, "mean_absolute_difference_as_percent_of_the_mean_size": 5.8, "mean_absolute_difference_in_changes_between_members_as_percent_of_their_mean_size": 5.3}, "optB88-vdW against r²SCAN+rVV10": {"on_each_member's_sign": {"agree": 2, "disagree": 0}, "on_each_pair's_order": {"agree": 1, "disagree": 0}, "mean_difference": -0.015, "mean_absolute_difference_as_percent_of_the_mean_size": 5.2, "mean_absolute_difference_in_changes_between_members_as_percent_of_their_mean_size": 23.7}, "HSE06-D3(BJ) against r²SCAN+rVV10": {"on_each_member's_sign": {"agree": 2, "disagree": 0}, "on_each_pair's_order": {"agree": 1, "disagree": 0}, "mean_difference": 0.005, "mean_absolute_difference_as_percent_of_the_mean_size": 2.9, "mean_absolute_difference_in_changes_between_members_as_percent_of_their_mean_size": 13.2}, "ωB97M-V against r²SCAN+rVV10": {"on_each_member's_sign": {"agree": 2, "disagree": 0}, "on_each_pair's_order": {"agree": 1, "disagree": 0}, "mean_difference": 0.075, "mean_absolute_difference_as_percent_of_the_mean_size": 8.7, "mean_absolute_difference_in_changes_between_members_as_percent_of_their_mean_size": 7.9}}}, {"quantity": "the fastest reaction's effective free-energy barrier G at 250 °C and 10 Pa, in eV, such that its rate for a site is (kT/h) exp(−G/kT)", "methods_and_checks": ["Each member is the first loss from one small, full layer, of a molecule from its better-held half (or of the nearest pairs, for a disulfide). A molecule's going back as it came is left out of the losses by heat. Which sorts were searched depends on what lies near those molecules, such as a proton of the face's, so a difference between members may be their packings' doing. A lower path, or another reaction altogether, may exist. Plane-wave PAW DFT on slabs in the DFT code. Learned potentials proposed the structures, r²SCAN+rVV10 converged them, and any other method is a single point on those. Energies have no zero-point terms. The fastest of the searched reactions is taken for each member, by transition-state theory at 250 °C and 10 Pa, so its sort can change along the series. No rate can exceed the gas's collisions with a site. A star marks what is bound to the surface, and an amorphous face is one small patch, whose sites may not be typical. A product can fall back until its by-product leaves, or until a further step uses it up, which is assumed to take a second. An H atom that splits off an arriving molecule on a metal is assumed not to return. This method's transition states missed our check against measurements: r²SCAN+rVV10 put 18 of 19, mostly of small molecules on silicon and metals, lower against the gas than experiments do, and was off by 0.38 eV on average (76% of their mean size, or 3.7 decades in a rate at 250 °C), and rev-vdW-DF2 by 0.30 eV (59%). A second check judged r²SCAN+rVV10's mean errors by pass marks that we fixed beforehand. Its measurements are mostly of small molecules, and its desorptions mostly of weakly bound ones, near 200 K. The 55 free-energy barriers to desorption from metals were 22% off, mostly too high, which passes, but is no better than guessing one value for all (rev-vdW-DF2 was 30% off, mostly too low, and misses). Without Au and Ag r²SCAN+rVV10's error is 32%, which would miss. The 31 on bare oxides and graphite were 18% off, which passes (rev-vdW-DF2 was 29% off, and misses). The 20 prefactors of desorption were 1.5 decades off, mostly too high, which only just passes, but is no better than guessing one value for all. The 16 free-energy barriers to a first reaction on metals were 26% off, mostly too low, which misses (rev-vdW-DF2 was 26% off, mostly too low, and misses). The 14 free-energy barriers to a layer's decomposition on metals were 51% off, mostly too high, which misses, and is no better than guessing one value for all (rev-vdW-DF2 was 50% off, and misses). The worst was four times too high, in a perfect layer that left its fragments no free site, and 3 more layers gave no value. The 10 chances that a precursor reacts at a collision were 4.2 decades off, too high in 8, which misses, and is no better than guessing one value for all (rev-vdW-DF2 was 4.0 decades off, too high in 8, and misses). About half of those references are our estimates from the dose that saturates a face, whereas the calculation is for its best site. The 12 chances that H₂ or CH₄ reacts at a collision with a metal were 1.6 decades off, too high in 12, which passes (rev-vdW-DF2 was 1.0 decades off, too high in 10, and passes). The 43 full layers' densities were 27% off, which misses. On metals the outcome was right for 42 of 43 molecules that react on heating, and 18 of 27 that leave whole, which misses. Another 5 of its slowest cases hadn't ended. No rate was checked for a precursor of Mo, Ru or Hf, on a native oxide, or for any precursor on a layer. These are calculated steps on ideal slabs, and no forecast of whether or where a film grows, even where the methods agree. A rule that we built on such steps called 22 of 50 published cases of selective deposition rightly (44%), where always saying “no selectivity” gets 25."], "members": [{"member": "H₂ [hydrogen]", "note": "C₆H₆N* + H₂ → aniline + H*. In r²SCAN+rVV10 its products lie 0.58 eV above that top, which can matter more to its rate. In r²SCAN+rVV10 that rate is 10^-7.9 s⁻¹. The layer is crowded, in that its weakest molecule gains 0.5 eV less than a lone one in r²SCAN+rVV10. Any one molecule's loss can relieve that, so a fast loss may only thin the layer.", "r²SCAN+rVV10": 2.18, "rev-vdW-DF2": 2.15, "optB88-vdW": 2.25, "HSE06-D3(BJ)": 2.17, "ωB97M-V": 2.19}, {"member": "H₂O [water]", "note": "C₆H₆N* + H₂O → aniline + OH*. A stretch of its way has no located saddle, and a higher one may lie there. One of its bonds parts where no saddle was located, so its saddle is that of another stage. In r²SCAN+rVV10 that rate is 10^3.4 s⁻¹. The layer is crowded, in that its weakest molecule gains 0.5 eV less than a lone one in r²SCAN+rVV10. Any one molecule's loss can relieve that, so a fast loss may only thin the layer. ", "r²SCAN+rVV10": 1.0, "rev-vdW-DF2": 1.1, "optB88-vdW": 1.04, "HSE06-D3(BJ)": 1.16, "ωB97M-V": 1.1}], "agreement": {"margin": 0.05, "all methods": {"on_each_member's_sign": {"agree": 2, "disagree": 0}, "on_each_pair's_order": {"agree": 1, "disagree": 0}}, "rev-vdW-DF2 against r²SCAN+rVV10": {"on_each_member's_sign": {"agree": 2, "disagree": 0}, "on_each_pair's_order": {"agree": 1, "disagree": 0}, "mean_difference": 0.035, "mean_absolute_difference_as_percent_of_the_mean_size": 4.1, "mean_absolute_difference_in_changes_between_members_as_percent_of_their_mean_size": 11.0}, "optB88-vdW against r²SCAN+rVV10": {"on_each_member's_sign": {"agree": 2, "disagree": 0}, "on_each_pair's_order": {"agree": 1, "disagree": 0}, "mean_difference": 0.055, "mean_absolute_difference_as_percent_of_the_mean_size": 3.5, "mean_absolute_difference_in_changes_between_members_as_percent_of_their_mean_size": 2.5}, "HSE06-D3(BJ) against r²SCAN+rVV10": {"on_each_member's_sign": {"agree": 2, "disagree": 0}, "on_each_pair's_order": {"agree": 1, "disagree": 0}, "mean_difference": 0.075, "mean_absolute_difference_as_percent_of_the_mean_size": 5.3, "mean_absolute_difference_in_changes_between_members_as_percent_of_their_mean_size": 14.4}, "ωB97M-V against r²SCAN+rVV10": {"on_each_member's_sign": {"agree": 2, "disagree": 0}, "on_each_pair's_order": {"agree": 1, "disagree": 0}, "mean_difference": 0.055, "mean_absolute_difference_as_percent_of_the_mean_size": 3.5, "mean_absolute_difference_in_changes_between_members_as_percent_of_their_mean_size": 7.6}}}]}